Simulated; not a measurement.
{"molecule": "Fe(allyl)2", "what": "How bis(allyl)iron ionises, takes up an electron and breaks into ions, in the gas", "formula": "C6H10Fe", "ligands": {"allyl": "allyl"}, "about": "Each species is calculated as one molecule in vacuum, in its lowest form found. Molecules are chosen to fill series, and some have never been made.", "series": ["The ions of M(allyl)2, in the gas", "The ions of FeX2, in the gas", "Ions by the loss of allyl from M(allyl)2, in the gas", "Ions by the loss of X from FeX2, in the gas"], "method": {"program": "PySCF 2.15.1, with density fitting. Our own code converges most of its orbitals, by direct minimisation, moves the atoms, and does some of its sums in a faster order.", "structures": "Relaxed in ωB97X-D3(BJ) and def2-TZVP (def2-SVP on C and H past 12 atoms), with core potentials beyond Kr, and with diffuse s and p functions for an anion. Differences of its forces gave the harmonic vibrations. Hirshfeld's charges and spins rest on spherical, spin-restricted Hartree–Fock atoms in their ground configurations, with fractional fillings.", "search": "A neutral's shapes, conformers and spins were searched with the learned potential OrbMol-v2, and then with DFT. Each ion was relaxed in its likely spins, first in def2-SVP, from the neutral's structure, from forms that the potential proposed and, with up to 8 atoms, from stretched and bent ones. It's the lowest form that any start reached, even if its bonds changed. Other isomers weren't searched for, and may lie lower.", "energies": "Differences of single points on those structures, with all electrons and scalar relativity (X2C), in x2c-TZVPPall with diffuse s, p and d functions (on H, x2c-TZVPall with a diffuse s). Each electronic state is the lowest found in ωB97X-D3(BJ), and the other methods start from it. Open shells are unrestricted, and so is a singlet where that was found to lower it. The main method is ωB97M-V, whose VV10 term is added after convergence, and B2GP-PLYP is a double hybrid. Each species has the spin that is lowest in ωB97M-V, unless all three other functionals put another lower. PBE0, and r²SCAN more so, tend to spread a hole or an extra electron too widely, which makes such ions too stable. An anion counts only if it holds its electron, in ωB97M-V and at its own structure, since the energy of one that doesn't depends on the basis.", "CCSD(T)": "On BHandHLYP's determinant of the same state, in x2c-QZVPPall with diffuse s to f functions (on H, x2c-TZVPPall with diffuse s and p). The empty orbitals are cut to the natural ones with fillings over about 10⁻⁴, and MP2 adds the rest. The valence is correlated, with the outer core of groups 1 to 12 and the filled d shell of groups 13 and 14. It isn't extrapolated to a complete basis.", "shared_terms": "Every method's value includes the same spin–orbit shift, from two-component X2C with Boettger's screening, in a split-valence basis, with 30% exact and 70% non-collinear Slater exchange, whose spin part is scaled where a transition metal's spin would otherwise change. In tests that scaling itself lowered a state by up to 0.14 eV (2% of an ionisation energy), and which states had it isn't recorded. The shift can also miss much of a degenerate level's lowering, which matters most in small radicals of heavy metals. Adiabatic values and thresholds are for 0 K, with the same unscaled zero-point energies. Vertical ones have none. An affinity is positive where the anion lies below the neutral.", "neutrals_whose_search_was_refined_in_PBE0-D3(BJ)_in_dft": ["Fe(allyl)2", "Fe(allyl)", "allyl"]}, "checks_against_measurements": ["On 24 measured vertical ionisation energies of transition metals' compounds (d⁰ and d¹⁰ halides and oxides, metallocenes and two carbonyls), ωB97M-V is off by a mean of 0.22 eV (2.3%), which passes the limit of 5% that was set beforehand, as do its trends. It had no case like this one, so this counts as unchecked.", "On 23 measured adiabatic ionisation energies of transition metals' compounds (small oxides, carbonyls, Cp compounds and three monofluorides), ωB97M-V is off by a mean of 0.22 eV (2.9%), which passes the limit of 5% that was set beforehand, as do its trends. It had no case like this one, so this counts as unchecked.", "On 36 measured adiabatic electron affinities of transition metals' compounds (mostly oxides and carbonyls, with only two halides), ωB97M-V is off by a mean of 0.20 eV (9.8%), which passes the limit of 12% that was set beforehand, as do its trends. It had no case like this one, so this counts as unchecked.", "On 14 measured vertical detachment energies (two thirds of them of metal halides' closed-shell anions), ωB97M-V is off by a mean of 0.13 eV (2.7%), but that is too few to judge. It gave no value for 1 more. Its mean signed error is -2.0%, and its largest is 0.22 eV. Its differences between related molecules are 17% off, and 5 of the 5 that are clearly not zero have the right sign. The other methods' mean errors are PBE0-D3(BJ) 11.1% on 14, r²SCAN-D4 15.0% on 14, B2GP-PLYP-D3(BJ) 5.4% on 14, CCSD(T) 1.2% on 14.", "On 16 measured thresholds of dissociative ionisation (of halomethanes, three hydrides and three carbonyls), ωB97M-V is off by a mean of 0.25 eV (2.1%), which passes the limit of 3% that was set beforehand, as do its trends. It had no case like this one, so this counts as unchecked.", "Vertical affinities and the other thresholds have no check of their own."], "check_of_the_search": "120 of these molecules, of up to 25 atoms, were drawn at random and calculated again from other starts, with twice the search. Of 63 main-group ones, 59 kept their ionisation energies and adiabatic affinity within 0.05 eV (about 0.5% of an ionisation energy), and in 1 a value changed by over 0.2 eV or only one search found the ion. Of 57 with a transition metal, 54 kept their ionisation energies and adiabatic affinity within 0.05 eV (about 0.5% of an ionisation energy), and in none a value changed by over 0.2 eV or only one search found the ion.", "check_in_a_second_code": "Psi4 1.11 repeated ωB97M-V's single points for 56 small molecules drawn at random, from its own first guess and with no search for the electronic state. Of 99 adiabatic ionisation energies and affinities, 88 agree within 0.02 eV (about 0.2% of an ionisation energy, or 1% of an affinity), and 9 differ by over 0.1 eV. In 8 of those Psi4's total energies are the higher, as they would be if it stopped in a higher state. The median difference is 0.3 meV. ", "doubts": ["Some of these results are doubtful; see the notes after them."], "ionisation": {"vertical_ionisation_energy": {"eV": {"ωB97M-V": 7.07, "PBE0-D3(BJ)": 6.96, "r²SCAN-D4": 7.2, "B2GP-PLYP-D3(BJ)": 7.4, "CCSD(T)": 7.17}, "agreement": "They agree on its sign, and span 0.44 eV (6% of ωB97M-V's).", "of_which_eV": {"spin–orbit": 0.0}}, "adiabatic_ionisation_energy": {"the_ion_is": "rearranged", "eV": {"ωB97M-V": 6.28, "PBE0-D3(BJ)": 6.25, "r²SCAN-D4": 6.78, "B2GP-PLYP-D3(BJ)": 6.38, "CCSD(T)": 6.68}, "agreement": "They agree on its sign, and span 0.53 eV (8% of ωB97M-V's).", "of_which_eV": {"zero-point": 0.1, "spin–orbit": 0.0}}, "the_ion's_relaxation_from_the_neutral's_structure_in_ωB97M-V_eV": -0.89, "the_orbital_that_is_emptied_in_ωB97M-V": {"percent_on": {"Fe 3d": 82, "C 2p": 14}, "rms_radius_Å": 1.2, "without_that_electron_it_is_a": "quartet"}, "notes": ["Fe(allyl)2⁺ has 1 stretched or broken Fe–C bond (2.96 Å) and 1 new C–C contact at a bonding distance (1.54 Å).", "A spectrum is unlikely to show the adiabatic value, since that form is so unlike the neutral, and a barrier may lie between them.", "In the search's def2-SVP, the lowest form with the neutral's bonds is a quartet 0.7 eV higher, which may not be a minimum."]}, "attachment": {"adiabatic_electron_affinity": {"eV": {"ωB97M-V": 0.36, "PBE0-D3(BJ)": 0.32, "r²SCAN-D4": 0.22, "B2GP-PLYP-D3(BJ)": 0.19, "CCSD(T)": 0.31}, "agreement": "They agree on its sign, and span 0.17 eV (47% of ωB97M-V's).", "of_which_eV": {"zero-point": 0.15, "spin–orbit": 0.0}}, "anion's_vertical_detachment_energy": {"eV": {"ωB97M-V": 1.35, "PBE0-D3(BJ)": 1.22, "r²SCAN-D4": 1.39, "B2GP-PLYP-D3(BJ)": 1.53, "CCSD(T)": 1.41}, "agreement": "They agree on its sign, and span 0.31 eV (23% of ωB97M-V's).", "of_which_eV": {"spin–orbit": 0.0}}, "the_extra_electron's_orbital_in_the_relaxed_anion_in_ωB97M-V": {"percent_on": {"Fe 3d": 66, "C 2p": 21, "Fe 4s": 10}, "rms_radius_Å": 1.5, "without_that_electron_it_is_a": "quintet"}, "notes": ["At the neutral's structure, Fe(allyl)2⁻ isn't bound in these calculations, so no vertical affinity is given."]}, "breaking": {"a_threshold_is": "The least energy that an electron has to bring, for two parts at rest in their lowest forms. An ion can appear later than that, since no barrier or rate of breaking is calculated, and attachment happens only at the molecule's resonances, which aren't calculated either. A negative threshold means that the step gives out energy. To break a bond into neutrals or an ion pair, an electron usually has to excite the molecule first, which can take several eV more than the energy given. Only the breaks that are listed were calculated, and another, such as one within a ligand or the loss of H2 or HX, may need less.", "breaks": [{"parts": [{"species": "Fe(allyl)", "name": "(allyl)iron", "spins": {"Fe(allyl)": "sextet", "Fe(allyl)⁺": "triplet", "Fe(allyl)⁻": "quintet"}, "in_ωB97M-V_eV": {"adiabatic ionisation energy": 6.37, "adiabatic electron affinity": 0.91}}, {"species": "allyl", "name": "allyl radical", "spins": {"allyl": "doublet", "allyl⁺": "singlet", "allyl⁻": "singlet"}, "in_ωB97M-V_eV": {"adiabatic ionisation energy": 8.01, "adiabatic electron affinity": 0.49}}], "thresholds": [{"bond dissociation energy at 0 K": "Fe(allyl)2 → Fe(allyl) + allyl", "eV": {"ωB97M-V": 3.25, "PBE0-D3(BJ)": 3.02, "r²SCAN-D4": 3.42, "B2GP-PLYP-D3(BJ)": 3.45, "CCSD(T)": 3.46}, "agreement": "They agree on its sign, and span 0.44 eV (14% of ωB97M-V's).", "of_which_eV": {"zero-point": -0.16, "spin–orbit": 0.0}}, {"dissociative ionisation": "e⁻ + Fe(allyl)2 → Fe(allyl)⁺ + allyl + 2 e⁻", "eV": {"ωB97M-V": 9.62, "PBE0-D3(BJ)": 9.65, "r²SCAN-D4": 9.97, "B2GP-PLYP-D3(BJ)": 9.93, "CCSD(T)": 10.08}, "agreement": "They agree on its sign, and span 0.46 eV (5% of ωB97M-V's).", "of_which_eV": {"zero-point": -0.13, "spin–orbit": 0.0}, "dissociation_energy_of_Fe(allyl)2⁺_into_these_in_ωB97M-V_eV": 3.34}, {"dissociative ionisation": "e⁻ + Fe(allyl)2 → Fe(allyl) + allyl⁺ + 2 e⁻", "eV": {"ωB97M-V": 11.26, "PBE0-D3(BJ)": 11.21, "r²SCAN-D4": 11.73, "B2GP-PLYP-D3(BJ)": 11.42, "CCSD(T)": 11.55}, "agreement": "They agree on its sign, and span 0.52 eV (5% of ωB97M-V's).", "of_which_eV": {"zero-point": -0.1, "spin–orbit": 0.0}, "dissociation_energy_of_Fe(allyl)2⁺_into_these_in_ωB97M-V_eV": 4.99}, {"dissociative attachment": "e⁻ + Fe(allyl)2 → Fe(allyl)⁻ + allyl", "eV": {"ωB97M-V": 2.34, "PBE0-D3(BJ)": 2.25, "r²SCAN-D4": 2.43, "B2GP-PLYP-D3(BJ)": 2.91, "CCSD(T)": 2.57}, "agreement": "They agree on its sign, and span 0.66 eV (28% of ωB97M-V's).", "of_which_eV": {"zero-point": -0.2, "spin–orbit": 0.0}, "dissociation_energy_of_Fe(allyl)2⁻_into_these_in_ωB97M-V_eV": 2.7}, {"dissociative attachment": "e⁻ + Fe(allyl)2 → Fe(allyl) + allyl⁻", "eV": {"ωB97M-V": 2.77, "PBE0-D3(BJ)": 2.62, "r²SCAN-D4": 3.08, "B2GP-PLYP-D3(BJ)": 2.98, "CCSD(T)": 2.99}, "agreement": "They agree on its sign, and span 0.46 eV (17% of ωB97M-V's).", "of_which_eV": {"zero-point": -0.24, "spin–orbit": 0.0}, "dissociation_energy_of_Fe(allyl)2⁻_into_these_in_ωB97M-V_eV": 3.13}, {"ion pair": "e⁻ + Fe(allyl)2 → Fe(allyl)⁺ + allyl⁻ + e⁻", "eV": {"ωB97M-V": 9.13, "PBE0-D3(BJ)": 9.25, "r²SCAN-D4": 9.63, "B2GP-PLYP-D3(BJ)": 9.47, "CCSD(T)": 9.61}, "agreement": "They agree on its sign, and span 0.50 eV (5% of ωB97M-V's).", "of_which_eV": {"zero-point": -0.21, "spin–orbit": 0.0}}]}], "notes": ["In ωB97M-V the lowest dissociative ionisation here is e⁻ + Fe(allyl)2 → Fe(allyl)⁺ + allyl + 2 e⁻, at 9.62 eV. It's the lowest in the other methods too.", "In ωB97M-V the lowest dissociative attachment here is e⁻ + Fe(allyl)2 → Fe(allyl)⁻ + allyl, at 2.34 eV. It's the lowest in the other methods too."]}, "structures": [{"species": "Fe(allyl)2", "spin": "triplet", "⟨S²⟩_in_ωB97M-V": 2.07, "spins_relaxed": ["singlet", "triplet"], "in_ωB97X-D3(BJ)": {"parts": [{"part": "Fe", "count": 1, "Hirshfeld_charge_e": 0.22, "Hirshfeld_spin": 2.13}, {"part": "allyl", "count": 2, "distances_Å": {"Fe–C": [2.021, 2.054, 2.054]}, "Hirshfeld_charge_e": -0.11, "Hirshfeld_spin": -0.07}], "angles_degrees": {"allyl–Fe–allyl": [172]}, "zero_point_energy_eV": 3.844, "atoms_Å": "Fe 0.000 0.000 0.000; C 0.772 1.489 1.186; C 1.692 0.426 1.020; C 2.036 -0.034 -0.274; H 0.788 2.326 0.474; H 0.407 1.740 2.185; H 1.893 -0.230 1.878; H 2.142 0.695 -1.090; H 2.632 -0.943 -0.387; C -0.723 -1.025 -1.627; C -1.733 -0.803 -0.660; C -1.985 0.499 -0.168; H -0.569 -0.280 -2.420; H -0.441 -2.047 -1.893; H -2.097 -1.661 -0.078; H -1.921 1.353 -0.858; H -2.665 0.639 0.676"}}, {"species": "Fe(allyl)2⁺", "spin": "quartet", "⟨S²⟩_in_ωB97M-V": 3.8, "spins_relaxed": ["doublet", "quartet", "sextet"], "starts_relaxed": {"by the learned potential": 52, "by DFT": 7}, "in_ωB97X-D3(BJ)": {"parts": [{"part": "Fe", "count": 1, "Hirshfeld_charge_e": 0.48, "Hirshfeld_spin": 3.0}, {"part": "allyl", "count": 1, "distances_Å": {"Fe–C": [2.132, 2.21, 2.961]}, "Hirshfeld_charge_e": 0.26, "Hirshfeld_spin": -0.01}, {"part": "allyl", "count": 1, "distances_Å": {"Fe–C": [2.155, 2.161, 2.867]}, "Hirshfeld_charge_e": 0.26, "Hirshfeld_spin": 0.0}], "angles_degrees": {"allyl–Fe–allyl": [76]}, "zero_point_energy_eV": 3.944, "atoms_Å": "Fe 0.000 0.000 0.000; C -0.670 2.378 1.632; C 0.613 1.605 1.390; C 1.345 1.639 0.225; H -0.417 3.434 1.831; H -1.146 2.000 2.550; H 1.070 1.122 2.265; H 1.064 2.288 -0.614; H 2.360 1.223 0.197; C -1.855 0.233 -1.072; C -1.984 0.843 0.154; C -1.666 2.288 0.461; H -1.575 0.813 -1.962; H -2.268 -0.768 -1.247; H -2.449 0.272 0.972; H -1.278 2.793 -0.438; H -2.597 2.810 0.735"}}, {"species": "Fe(allyl)2⁻", "spin": "quartet", "⟨S²⟩_in_ωB97M-V": 3.83, "spins_relaxed": ["doublet", "quartet", "sextet"], "electronic_energies_of_other_low_spins_over_this_one_eV": {"doublet": {"ωB97M-V": 0.27, "PBE0-D3(BJ)": 0.26, "r²SCAN-D4": -0.16, "B2GP-PLYP-D3(BJ)": -0.04}}, "starts_relaxed": {"by the learned potential": 60, "by DFT": 7}, "in_ωB97X-D3(BJ)": {"parts": [{"part": "Fe", "count": 1, "Hirshfeld_charge_e": 0.1, "Hirshfeld_spin": 2.85}, {"part": "allyl", "count": 1, "distances_Å": {"Fe–C": [2.036, 2.179, 2.2]}, "Hirshfeld_charge_e": -0.55, "Hirshfeld_spin": 0.08}, {"part": "allyl", "count": 1, "distances_Å": {"Fe–C": [2.014, 2.18, 2.207]}, "Hirshfeld_charge_e": -0.55, "Hirshfeld_spin": 0.07}], "angles_degrees": {"allyl–Fe–allyl": [168]}, "zero_point_energy_eV": 3.691, "atoms_Å": "Fe 0.000 0.000 0.000; C 0.897 1.921 0.584; C 1.188 1.481 -0.735; C 1.877 0.274 -1.072; H 0.329 2.846 0.727; H 1.559 1.640 1.414; H 0.692 2.014 -1.558; H 2.040 0.044 -2.131; H 2.650 -0.112 -0.393; C -0.904 -1.248 1.543; C -1.543 -1.267 0.266; C -2.165 -0.169 -0.395; H -1.255 -0.562 2.324; H -0.453 -2.177 1.908; H -1.381 -2.169 -0.345; H -2.604 -0.336 -1.385; H -2.616 0.643 0.190"}}], "notes_on_the_results": {"doubts": ["ωB97M-V is 0.47 eV from CCSD(T) for e⁻ + Fe(allyl)2 → Fe(allyl)⁺ + allyl⁻ + e⁻ (and over 0.35 eV for the adiabatic ionisation energy and 1 more threshold), so the main value is unsure.", "CCSD(T) is unsure, since its triples move it by 0.90 eV for Fe(allyl)2 → Fe(allyl) + allyl (and over 0.6 eV for 4 more thresholds).", "The methods disagree on the spin of Fe(allyl)2⁻: the doublet is lower in r²SCAN-D4 and B2GP-PLYP-D3(BJ), by up to 0.16 eV. The relaxed Fe(allyl)2⁻ is taken as the quartet in every method.", "The methods disagree on the spin of Fe(allyl): the quartet is lower in ωB97M-V, by up to 0.06 eV. The relaxed Fe(allyl) is taken as the sextet in every method.", "The quintet of Fe(allyl)⁺ lies too close to its triplet to be sure of its spin.", "In ωB97M-V, Fe(allyl)⁺ is a mixture of spins (⟨S²⟩ is 2.32, against 2.00 for a pure triplet), and no energy is corrected for that.", "In B2GP-PLYP-D3(BJ), Fe(allyl)⁻ slid away from the electronic state that it started in.", "In the reference determinant of B2GP-PLYP-D3(BJ), Fe(allyl)2⁺ at the neutral's structure is a mixture of spins (⟨S²⟩ is 4.09, against 3.75 for a pure quartet), which makes B2GP-PLYP-D3(BJ) less sure.", "In B2GP-PLYP-D3(BJ), Fe(allyl)2 at the anion's structure slid away from the electronic state that it started in."]}, "run_times": ["ωB97X-D3(BJ) relaxations of a neutral species, with its vibrations, and its single points in four functionals and with spin–orbit coupling, and its ions at that structure, its Hartree–Fock orbitals and its dipole in small fields, in PySCF (17 atoms): 1,662 s on 8 vCPUs (AMD EPYC).", "CCSD(T) in a quadruple-zeta basis, in PySCF, 5 runs (17 atoms): 6,895 to 10,741 s each on 32 vCPUs (AMD EPYC, Intel Xeon).", "search over the ions' shapes, conformers and spins, with the learned potential OrbMol-v2, 3 runs (8 to 17 atoms): 31 to 149 s each on 4 vCPUs (AMD EPYC).", "ωB97X-D3(BJ) relaxations of a cation, with its vibrations, and its single points in four functionals and with spin–orbit coupling, in PySCF (17 atoms): 1,042 s on 8 vCPUs (AMD EPYC).", "ωB97X-D3(BJ) relaxations of an anion, with its vibrations, and its single points in four functionals and with spin–orbit coupling, in PySCF (17 atoms): 2,892 s on 8 vCPUs (AMD EPYC).", "ωB97X-D3(BJ) relaxations of a neutral species, with its vibrations, and its single points in four functionals and with spin–orbit coupling, and its ions at that structure, its Hartree–Fock orbitals and its dipole in small fields, in PySCF, 2 runs (8 to 9 atoms): 275 to 1,462 s each on 4 vCPUs (AMD EPYC).", "CCSD(T) in a quadruple-zeta basis, in PySCF, 6 runs (9 atoms): 380 to 1,052 s each on 16 vCPUs (AMD EPYC).", "ωB97X-D3(BJ) relaxations of a cation, with its vibrations, and its single points in four functionals and with spin–orbit coupling, in PySCF, 2 runs (8 to 9 atoms): 130 to 791 s each on 4 vCPUs (AMD EPYC).", "ωB97X-D3(BJ) relaxations of an anion, with its vibrations, and its single points in four functionals and with spin–orbit coupling, in PySCF, 2 runs (8 to 9 atoms): 205 to 1,378 s each on 4 vCPUs (AMD EPYC).", "CCSD(T) in a quadruple-zeta basis, in PySCF, 3 runs (8 atoms): 22 to 119 s each on 4 vCPUs (AMD EPYC)."]}